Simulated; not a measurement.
{"material": "amorphous In₁₉Te₈₁", "family": "infrared chalcogenide glasses", "design": {"base": "Te", "second": "In", "second_percent": 19, "third": null, "third_percent": 0, "fourth": null, "fourth_percent": 0}, "nominal_atomic_percent": {"In": 19.0, "Te": 81.0}, "method": "One cell of this glass. A learned potential (a NEP) made a melt of about 100 atoms at 1400 K. The DFT code then cooled it on r²SCAN+rVV10's own forces, from 1200 to 300 K at 14 K/ps under 0.3 GPa, at Γ, with large-core PAW datasets, a cutoff of 300 eV, a smearing of 0.15 eV, steps of 12 fs and a loose convergence of the electrons. It then relaxed the atoms and the volume at 0 K, with its usual datasets. One cell's values scatter about the glass's. The load was chosen to bring six trial glasses near their measured densities when a learned potential cooled them. So fast a quench leaves more disorder than a real glass has, and the composition may really crystallise or unmix. The DFT code calculated the cells in r²SCAN+rVV10 at Γ, without spin. A cell counts as relaxed if no force is over 0.15 eV/Å. A learned potential proposes how the ions follow a strain or a field, and directions in which it slides are pinned. That can leave one cell's modulus a fifth too high. The moduli are Voigt's averages, an upper bound. Neighbours are counted within 0.4 Å of the sum of their covalent radii but not across four-membered rings, and their means are over the atoms. The mean bond length averages each kind of bond's median. The formation energy is from the elements' crystals, in the same build and at the same cutoff but on their own k-meshes, with no correction. The electrons' responses are plain r²SCAN's. ε∞ and the Born charges are by perturbation theory, on a shifted 2×2×2 mesh. The spectrum is the DFT code's, of independent electrons on a 2×2×2 mesh, with the empty bands raised by HSE06's shift. Tauc's line is fitted where α is 100,000 to 400,000 per cm. The index is at 1550 nm, from that spectrum alone. The index leaves out the defects' absorption, below the Tauc gap or under 0.25 eV in r²SCAN. From that cut up to the foot of the range of Tauc's fit, or to 0.2 eV above the cut if that is higher, ε₂ is capped by a curve of Tauc's form, (1 − cut/E)², which is scaled to meet the spectrum there, so that ε₂ falls to zero with no step. That shape is a choice. The cut, and the share of ε₂ that the cap keeps, are the whole glass's. A nearly gapless cell's index can be a fifth from the others'. In plain r²SCAN this cell's gap is 0.79 eV at Γ, but 0.61 eV on the spectrum's mesh, so a gap at Γ overstates its band gap.", "check_against_measurements": "None of these values has been checked against measurements.", "atoms_in_the_cell": {"In": 20, "Te": 84}, "density_g_per_cm3": 5.641, "youngs_modulus_gpa": null, "mean_coordination": 2.654, "mean_bond_length_angstrom": 2.822, "formation_energy_ev_per_atom": -0.102, "static_dielectric_constant": 22.04, "refractive_index": 3.806, "tauc_gap_ev": 0.898, "bulk_modulus_gpa": null, "shear_modulus_gpa": null, "electronic_dielectric_constant": 13.456, "hse06_gap_between_levels_at_gamma_ev": 1.097, "failures": [], "structure_relaxed_by_dft": {"cubic_cell_side_angstrom": 15.648, "positions_angstrom": {"In": [[7.969, 7.212, 9.351], [5.106, 7.397, 0.298], [14.42, 8.342, 14.563], [0.891, 9.309, 11.482], [13.226, 12.146, 13.297], [4.776, 4.606, 5.414], [1.601, 13.216, 12.547], [12.986, 7.545, 4.749], [11.587, 6.153, 0.861], [11.009, 15.447, 7.616], [10.925, 14.468, 3.814], [3.482, 7.133, 8.512], [4.362, 1.356, 2.848], [6.446, 12.704, 8.246], [4.277, 6.944, 12.134], [15.042, 10.484, 3.455], [4.785, 15.248, 10.827], [6.019, 3.525, 14.664], [14.606, 1.363, 4.633], [12.059, 2.431, 2.013]], "Te": [[10.356, 8.423, 15.32], [4.685, 14.134, 4.77], [8.386, 0.718, 7.755], [0.719, 5.085, 6.306], [1.959, 0.831, 15.52], [5.156, 8.885, 2.633], [10.684, 3.672, 15.589], [1.888, 3.268, 7.97], [13.552, 7.129, 7.472], [13.574, 6.878, 12.32], [13.751, 3.845, 10.241], [13.778, 14.538, 3.46], [15.379, 11.749, 0.925], [14.482, 6.089, 0.612], [4.452, 4.422, 8.264], [12.371, 10.438, 4.536], [6.092, 0.499, 13.1], [15.084, 14.171, 14.179], [7.481, 11.263, 4.362], [3.135, 12.788, 1.3], [2.515, 6.676, 14.735], [6.768, 6.538, 4.75], [8.187, 14.392, 9.7], [10.427, 13.091, 6.204], [1.447, 9.341, 14.317], [2.724, 8.106, 6.057], [11.341, 9.205, 11.443], [3.796, 10.661, 6.147], [8.286, 11.71, 1.372], [14.291, 0.943, 12.874], [7.298, 12.675, 12.442], [9.498, 9.289, 2.193], [1.698, 6.741, 10.68], [6.133, 15.33, 1.426], [11.165, 4.376, 9.251], [7.824, 4.55, 8.536], [2.753, 10.105, 2.028], [10.309, 1.607, 4.181], [1.852, 15.445, 10.749], [6.271, 2.276, 4.754], [9.695, 8.593, 7.652], [10.796, 6.359, 3.534], [7.616, 9.951, 12.916], [8.878, 5.249, 6.062], [4.206, 3.876, 1.314], [10.42, 13.527, 1.227], [12.979, 10.476, 0.051], [3.893, 13.938, 7.393], [4.755, 0.813, 8.28], [1.795, 0.321, 2.583], [13.152, 11.071, 7.15], [0.958, 0.356, 6.262], [4.714, 4.168, 12.231], [7.427, 5.848, 15.617], [7.234, 4.067, 2.545], [15.38, 7.695, 3.265], [14.333, 1.56, 8.786], [12.858, 15.021, 9.663], [13.946, 10.653, 11.022], [5.051, 9.284, 13.751], [7.735, 2.562, 12.015], [10.205, 1.259, 11.436], [1.753, 11.62, 10.175], [1.108, 12.121, 4.98], [1.699, 3.576, 0.037], [12.246, 2.001, 6.282], [5.5, 8.478, 9.888], [8.991, 7.148, 11.993], [15.052, 13.619, 6.625], [6.519, 10.156, 6.902], [7.815, 1.8, 0.759], [3.831, 12.921, 14.273], [10.225, 4.614, 11.834], [2.361, 4.58, 4.075], [9.871, 10.601, 9.551], [14.197, 4.577, 13.787], [10.854, 15.634, 13.767], [14.306, 3.608, 3.107], [15.282, 9.26, 7.243], [10.623, 13.026, 12.848], [13.041, 15.631, 0.992], [4.901, 12.314, 10.889], [1.175, 1.968, 12.343], [7.539, 13.882, 5.454]]}}, "notes_on_the_results": {"why_null": "Values of youngs_modulus_gpa, bulk_modulus_gpa and shear_modulus_gpa that aren't known to be sound are left out."}, "run_times": ["melt and quench on a learned NEP in LAMMPS, and an anneal on PET-MAD-S 1.6, of which only 4 hot melts are used here, 6 runs (97 to 104 atoms): 622 to 675 s each on 4 vCPUs (AMD EPYC).", "r²SCAN+rVV10 dynamics in the DFT code, for one of a quench's four stages, 16 runs (97 to 104 atoms): 151 to 252 s each on one H100.", "r²SCAN+rVV10 relaxation, 4 runs (97 to 104 atoms): 129 to 179 s each on 8 vCPUs (AMD EPYC, Intel Xeon).", "r²SCAN optical spectrum and HSE06 levels in the DFT code, 4 runs (97 to 104 atoms): 181 to 542 s each on 16 vCPUs (AMD EPYC, Intel Xeon).", "r²SCAN+rVV10 elastic constants in the DFT code, with the ions' moves proposed by the learned potential PET-MAD-S 1.6, 4 runs (97 to 104 atoms): 261 to 750 s each on 16 vCPUs (AMD EPYC, Intel Xeon).", "r²SCAN response to a field in the DFT code, 4 runs (97 to 104 atoms): 24 to 42 s each on one H100.", "r²SCAN+rVV10 force constants in the DFT code, along moves proposed by the learned potential PET-MAD-S 1.6, 4 runs (97 to 104 atoms): 169 to 301 s each on 16 vCPUs (AMD EPYC, Intel Xeon)."]}